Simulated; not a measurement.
{"formula": "Mg3CdTe4", "space_group": "P-43m", "property": "a dopant's or impurity's charge states, levels and formation energy", "of": {"defect": "Se on Te's site"}, "series": ["Guests on Te's site in Mg3CdTe4 (P-43m)", "Se on Te's site in different crystals"], "results": {"r²SCAN+rVV10": {"method": {"name": "r²SCAN+rVV10 supercell at one k-point, searched from several starting structures in PBEsol, corrected for its size, and set against HSE06's band edges, with the energies of the states that are stable or nearly so from a larger supercell of 96 atoms", "program": "VASP 6.6.1 for the supercells and the alignment of the band edges, and our DFT code for the host's permittivities, gap in HSE06 and competing phases, with our own scripts for the search, the relaxations and the size correction", "known_error": "As it's run here, against 16 measured levels of s and p elements on a site (12 in Si or Ge), this method was 0.09 eV off on average, or 7% of the gap (34% at worst), where guessing mid-gap is 31% off. That passed our mark. It gave no value for 2 more. The tests of the method as it's run here weren't blind: the calculation, and our rules for which values count, were refined after results on those cases had been seen, though nothing was fitted to them. Formation energies were checked only for 8 interstitial 3d metals in Si, and were 0.43 eV (16%) from measured ones on average, and mostly too low.", "formation_energies": "They are VASP's, all shifted by under 0.01 eV, which is our DFT code's difference from it on single points at a charge of 0, each with its own elements. That is because VASP's PAW files here are lighter."}, "values": {"host_band_gap_in_HSE06_eV": 2.75, "stable_charges": [0], "transition_levels": [], "formation_energy_with_fermi_level_at_valence_band_top_eV": {"+2": 1.17, "0": 0.27}, "formation_energy_with_fermi_level_in_mid_gap_eV": 0.27, "growth_for_these_energies": {"favours_the_defect": "most", "chemical_potentials_from_elements_at_0_K_eV": {"Se": -0.98, "Te": -0.09}, "in_equilibrium_with": ["solid MgTe from the Materials Project", "solid MgSe from the Materials Project"]}}, "bader_charges": {"method": "Bader's partition of r²SCAN+rVV10's density in our DFT code, on VASP's structures and spins, in units of e. They are usually much smaller than formal charges.", "by_the_cell's_charge": {"0": {"guest": -1.46, "atom_that_it_replaces": -1.36, "nearest_neighbours": [{"element": "Mg", "count": 3, "mean_charge": 1.62, "in_the_perfect_crystal": 1.6}, {"element": "Cd", "count": 1, "mean_charge": 0.68, "in_the_perfect_crystal": 0.62}]}}}, "second_code": {"method": "Our DFT code repeated the stable states in r²SCAN+rVV10 as single points on VASP's structures and spins, with its own PAW files and its own energies of the elements. It then searched each for a lower electronic state, with the spin free and the atoms held. The structures, the band edges, any change in a larger supercell and any hydrogen-like estimate are taken from the first calculation, so those aren't checked.", "formation_energy_from_the_elements_in_mid_gap": {"VASP_eV": -0.63, "dft_eV": -0.62, "difference_as_percent": 0.5}, "search_by_charge": {"0": "It found no state more than 0.05 eV lower."}}}, "HSE06": {"method": {"name": "HSE06 supercell at one k-point, with the atoms relaxed from where r²SCAN+rVV10 left them after a search in PBEsol, and corrected for its size, with r²SCAN+rVV10's changes of energy in a larger supercell of 96 atoms", "program": "Our DFT code, after the semilocal runs in VASP 6.6.1, with our own scripts for the search, the relaxations and the size correction", "known_error": "As it's run here, against 18 measured levels of s and p elements on a site (13 in Si or Ge), this method was 0.08 eV off on average, or 9% of the gap (36% at worst), and mostly too high, where guessing mid-gap is 32% off. That passed our mark. The tests of the method as it's run here weren't blind: the calculation, and our rules for which values count, were refined after results on those cases had been seen, though nothing was fitted to them."}, "values": {"host_band_gap_eV": 2.75, "stable_charges": [0], "transition_levels": []}}, "DD-RSH-CAM": {"method": {"name": "DD-RSH-CAM supercell at one k-point, with the atoms relaxed from where r²SCAN+rVV10 left them after a search in PBEsol, and corrected for its size, with r²SCAN+rVV10's changes of energy in a larger supercell of 96 atoms", "program": "Our DFT code, after the semilocal runs in VASP 6.6.1, with our own scripts for the search, the relaxations and the size correction", "known_error": "As it's run here, against 16 measured levels of s and p elements on a site (13 in Si or Ge), this method was 0.10 eV off on average, or 10% of the gap (42% at worst), and mostly too high, where guessing mid-gap is 31% off. That passed our mark. It gave no value for 2 more. The tests of the method as it's run here weren't blind: the calculation, and our rules for which values count, were refined after results on those cases had been seen, though nothing was fitted to them."}, "values": {"host_band_gap_eV": 3.36, "stable_charges": [0], "transition_levels": []}}}, "agreement": "The functionals r²SCAN+rVV10, HSE06 and DD-RSH-CAM agree that this defect stays neutral, with no donor or acceptor level. These results aren't independent: the hybrids start from r²SCAN+rVV10's structures and spins, or from each other's, and try no other charge, and r²SCAN+rVV10 takes HSE06's band edges.", "formation_energy_from_the_elements_in_mid_gap": {"about": "The guest comes from its element at 0 K, and any atom that it replaces returns to its own, so no compound limits their chemical potentials. The Fermi level is in the middle of HSE06's gap, and each method has its own lowest charge there. The elements have r²SCAN's structures and magnetic orders in each method, but for weak moments and moves worth under 0.05 eV, and any change that r²SCAN found in a larger supercell is added in each. Unless it's noted otherwise, the r²SCAN and rev-vdW-DF2 values are VASP's, shifted by our DFT code's difference from it on single points in r²SCAN. The HSE06 value comes from the same code and supercells as its levels, with no dispersion forces. The rev-vdW-DF2 value comes from single points in VASP on r²SCAN's structures and spins, at each charge within 0.5 eV of the lowest in r²SCAN. HSE06's and rev-vdW-DF2's formation energies haven't been checked against measurements.", "r²SCAN+rVV10": {"program": "VASP, shifted towards our DFT code", "charge": 0, "energy_eV": -0.62}, "HSE06": {"program": "our DFT code", "charge": 0, "energy_eV": -0.58, "by_charge_with_fermi_level_at_valence_band_top_eV": {"0": -0.58}}, "rev-vdW-DF2": {"program": "VASP, shifted towards our DFT code", "charge": 0, "energy_eV": -0.66}, "agreement": {"on_the_sign": "they agree", "spread_eV": 0.08, "spread_as_percent_of_the_mean_size": 13}}, "explaining_quantities": {"about": "These are for the first supercell, and the charges that came out stable, except those whose energy is only an estimate. Each functional relaxes from the last one's structure, and stops once it's predicted to gain under 8 meV more (16 in r²SCAN, after its first step), so distances may be a few hundredths of an Å off its own minimum, or still the last one's. One k-point can split bonds that should be equal, by as much as 6% for a soft centre in a narrow gap, and so a splitting of that size doesn't show a real distortion. A guest's move off its site may be false too. Orbitals are Kohn–Sham ones at the supercell's one k-point, which misses the band edges, and count from that functional's own valence-band top with no correction for the cell's charge, so they aren't transition levels. The nearest atoms needn't all be bonded.", "host_band_edges_on_r²SCAN+rVV10's_structure_with_the_mean_potentials_aligned": {"r²SCAN+rVV10": {"valence_band_top_eV": 0.0, "conduction_band_bottom_eV": 2.4}, "HSE06": {"valence_band_top_eV": -0.29, "conduction_band_bottom_eV": 2.46}}, "host_static_permittivity_in_r²SCAN_principal_values": [7.9, 7.9, 7.9], "r²SCAN+rVV10": {"moments_and_shares": "within VASP's atomic spheres", "nearest_atoms_of_the_replaced_atom_Å": {"Mg": [2.78, 2.79, 2.79], "Cd": [2.83]}, "by_charge": {"0": {"no_atom_moved_in_this_functional": true, "nearest_atoms_Å": {"Mg": [2.6, 2.61, 2.61], "Cd": [2.71]}, "guest_off_its_site_Å": 0.01, "largest_move_of_a_host_atom_Å": 0.18, "the_cell's_moment_μB": 0, "highest_filled_orbital": {"eV": -0.26, "percent_on_the_guest": 0}, "lowest_empty_orbital": {"eV": 3.09, "percent_on_the_guest": 4}}}}, "HSE06": {"moments_and_shares": "Hirshfeld's and Voronoi's, in our DFT code", "nearest_atoms_of_the_replaced_atom_Å": {"Mg": [2.78, 2.79, 2.79], "Cd": [2.83]}, "by_charge": {"0": {"no_atom_moved_in_this_functional": true, "nearest_atoms_Å": {"Mg": [2.6, 2.61, 2.61], "Cd": [2.71]}, "guest_off_its_site_Å": 0.01, "largest_move_of_a_host_atom_Å": 0.18, "the_cell's_moment_μB": 0, "highest_filled_orbital": {"eV": -0.28, "percent_on_the_guest": 0}, "lowest_empty_orbital": {"eV": 3.54, "percent_on_the_guest": 4}}}}, "DD-RSH-CAM": {"moments_and_shares": "Hirshfeld's and Voronoi's, in our DFT code", "nearest_atoms_of_the_replaced_atom_Å": {"Mg": [2.78, 2.78, 2.78], "Cd": [2.84]}, "by_charge": {"0": {"no_atom_moved_in_this_functional": true, "nearest_atoms_Å": {"Mg": [2.6, 2.6, 2.6], "Cd": [2.72]}, "guest_off_its_site_Å": 0.01, "largest_move_of_a_host_atom_Å": 0.18, "the_cell's_moment_μB": 0, "highest_filled_orbital": {"eV": -0.28, "percent_on_the_guest": 0}, "lowest_empty_orbital": {"eV": 4.17, "percent_on_the_guest": 4}}}}}, "structure": {"host": {"relaxed_in": "r²SCAN+rVV10", "relaxed_by": "our DFT code", "cell": {"a": 6.458}, "sites": [["Mg", "3c", 0, 0.5, 0.5], ["Cd", "1a", 0, 0, 0], ["Te", "4e", 0.2529, 0.2529, 0.2529]], "starting_structure": "an ordered model of a disordered alloy, made by putting other elements into a structure from the Materials Project or the Crystallography Open Database and relaxing it with the learned potential PET-OMat"}, "defect_in_r²SCAN+rVV10": {"supercell_vectors_Å": [[6.458, -6.458, 6.458], [6.458, -6.458, -6.458], [6.458, 12.917, 0.0]], "the_16_nearest_atoms_from_the_guest_by_charge_Å": {"0": [["Mg", 1.49, 1.49, -1.53], ["Mg", 1.49, -1.53, 1.49], ["Mg", -1.53, 1.5, 1.48], ["Cd", -1.56, -1.57, -1.57], ["Te", 3.15, 3.15, -0.01], ["Te", -0.01, 3.16, 3.15], ["Te", 3.15, -0.01, 3.16], ["Te", -3.23, 0.02, 3.15], ["Te", 0.01, -3.24, 3.14], ["Te", 0.01, 3.15, -3.24], ["Te", 3.15, 0.01, -3.24], ["Te", 3.15, -3.24, 0.01], ["Te", -3.24, 3.16, 0.01], ["Te", -3.24, 0.01, -3.24], ["Te", -3.25, -3.24, 0.0], ["Te", 0.0, -3.24, -3.24]]}}}, "notes": {"on all the methods": ["Charges from +2 to −2 were calculated, in a supercell of 48 atoms whose images lie 11.2 Å apart. There, at one mean-value k-point, away from Γ, VASP relaxed 26 defect structures with PBEsol, and then, with r²SCAN+rVV10, the best at each charge that the defect held. A relaxation stops, often at its first step in the second functional, once it is predicted to gain under 4 meV more in the first or 8 meV in the second (16 after its first step), and that gain is counted. One that runs out of steps may have up to 50 meV left. The size correction (after Kumagai and Oba) uses a static permittivity of 7.9. Of the structures in PBEsol, 4 began from random distortions, at a charge of 0. Where PBEsol left other forms near the best there, the lowest few were relaxed in r²SCAN+rVV10 too. Last, one in PBEsol began from the best structure of a nearby charge. That stage found no clearly lower state that is counted.", "An electron that might trap itself beside it wasn't sought.", "Only the nearest neighbours are listed, so longer bonds may be left out.", "Every value leaves out spin–orbit coupling, which in r²SCAN+rVV10 narrows the host's gap by 0.26 eV (11%).", "The host was relaxed with its symmetry kept. On a coarser k-mesh that both codes took, VASP's gap with the supercell's PAW files differs from our DFT code's in HSE06 by −0.081 eV (−3.0%), and in DD-RSH-CAM by −0.085 eV (−2.5%). The conduction-band bottom is set by our DFT code's gap, so depths below it from VASP's cells would change by as much against VASP's own.", "DD-RSH-CAM's share of exact exchange comes from the electronic permittivity in r²SCAN, and wasn't made self-consistent. Fitted to the screening in the random-phase approximation on r²SCAN's bands, its inverse range is 1.11 Å⁻¹.", "The search can still miss a lower structure. In 91 settled defects of a random sample, twelve further random starting structures at each charge that they held lowered the least energy at some Fermi level by over 0.1 eV in 11, in r²SCAN's first supercell. The median of those falls was 0.4 eV (17% of the gap), and the largest 1.9 eV. Counting unstable charges too, 27 of 424 states fell by over 0.1 eV. This record's values include no such further random structures.", "To scale any error here, 0.1 eV is 3.6% of this crystal's gap in HSE06. The tests and other runs of ours that the methods' notes cite mostly used earlier builds of the programs."], "on r²SCAN+rVV10": ["Aligned by the mean electrostatic potential, HSE06's valence-band top lies 0.29 eV below r²SCAN+rVV10's, and its conduction-band bottom 0.06 eV above r²SCAN+rVV10's, whose gap is 2.40 eV with the supercell's settings. Unless it is said below, a deep level stays put while those edges move, so its depth changes by that edge's shift.", "With r²SCAN+rVV10, VASP also relaxed the states that are stable or nearly so in a larger supercell, of 96 atoms whose images lie 15.8 Å apart, and corrected them likewise. That changed their energies by 0.00 eV at 0. The results include those changes, while the structures are the first cell's. Any other charge takes the change of the nearest one that was repeated. Counting from the valence-band top, the first cell alone gave no level in the gap.", "The defect is neutral at every Fermi level, with no level in the gap. No positive state was found to be stable in the gap (though the crossing (+2/0) lies only 0.45 eV inside the valence band).", "At a charge of 0, it has 3 Mg at 2.61 Å and 1 Cd at 2.71 Å, where Te had 3 Mg at 2.79 Å and 1 Cd at 2.83 Å.", "These energies put the crystal 1 meV per atom above its competing phases of other formulas, which is within the functional's error, so it is taken as level with them, which narrows the chemical potentials' range or fixes them.", "With the Fermi level at the valence-band top, the formation energy is 6.99 eV at a charge of −2. By these runs that charge is never stable, and in a larger cell the defect may not keep it.", "HSE06 often makes so wide a gap too narrow, by a few tenths of an eV or, in the widest, by over 2 eV, so levels may lie further from one edge or both than is given, and one just inside the true gap may be missed. The edges' error also passes into the formation energies of charged states, and of those with a shallow or localised carrier.", "The chemical potentials rest on energies at 0 K in r²SCAN+rVV10, by our DFT code, of the elements, the host and any competing phases, each relaxed within its symmetry and searched for lower magnetic states in small cells. Those phases were picked from lists of known and predicted crystals by earlier calculations and learned potentials' estimates, so one may have been missed. Unmeasured cells that seem to be only the host with a little of the guest weren't counted.", "The formation energy depends only on the difference between the two chemical potentials, and other pairs may give the same."], "on HSE06": ["Our DFT code then relaxed the perfect cell and three of the defect's structures in HSE06, on the same lattice but without dispersion forces. The perfect cell's atoms hardly moved. The valence-band top and the gap of 2.75 eV are HSE06's by our DFT code for the crystal's own cell, whose atoms were relaxed likewise, but on a k-mesh and with its symmetry kept. That hardly changed the gap.", "At each structure's end our DFT code searched for a lower electronic state, with the net spin free. The atoms were held in that search, so it can miss a state that is lower only once they have moved. For the states that count it found none more than 0.03 eV lower.", "With r²SCAN+rVV10, VASP also relaxed the states that are stable or nearly so in a larger supercell, of 96 atoms whose images lie 15.8 Å apart, and corrected them likewise. That changed their energies by 0.00 eV at 0. HSE06 wasn't run in that cell, and its energies at those charges are given the same changes. Any other charge takes the change of the nearest one that was repeated.", "The defect is neutral at every Fermi level, with no level found in the gap. No positive state was found to be stable in the gap (though the crossing (+2/0) lies only 0.34 eV inside the valence band). No negative state was found to be stable in the gap (though the crossing (0/−2) lies only 0.49 eV inside the conduction band).", "Counting from the valence-band top, the study from r²SCAN+rVV10's energies, in the same gap, has no level in the gap.", "At a charge of 0, it has 3 Mg at 2.61 Å and 1 Cd at 2.71 Å, where Te had 3 Mg at 2.79 Å and 1 Cd at 2.83 Å.", "At a charge of +2 it can rearrange, but the best such structure that was found misses being stable by 0.69 eV where it comes nearest: it has 1 Te at 2.59 Å and 3 Mg at 2.66 to 2.74 Å, where Te had 3 Mg at 2.79 Å and 1 Cd at 2.83 Å (of which 1 Cd is now 4.55 Å away), and lies 1.1 Å off the site, and one Te atom has moved 1.0 Å towards the defect's site.", "The defect's own relaxation in HSE06 gained 0.01 eV at +2, 0.00 eV at 0 and 0.29 eV at −2.", "HSE06 often makes so wide a gap too narrow, by a few tenths of an eV or, in the widest, by over 2 eV, so levels may lie further from one edge or both than is given, and one just inside the true gap may be missed."], "on DD-RSH-CAM": ["Our DFT code then relaxed the perfect cell and three of the defect's structures in DD-RSH-CAM, on the same lattice but without dispersion forces. The perfect cell's atoms moved by up to 0.01 Å, which gained 0.00 eV, and the defect's structures were given the same moves beforehand. The valence-band top and the gap of 3.36 eV are DD-RSH-CAM's by our DFT code for the crystal's own cell, whose atoms were relaxed likewise, but on a k-mesh and with its symmetry kept. That narrowed the gap by 0.01 eV. DD-RSH-CAM's share of exact exchange falls from 100% at short range to 18% at long range, which is the inverse of the crystal's electronic permittivity, and is half way between at 0.4 Å.", "At each structure's end our DFT code searched for a lower electronic state, with the net spin free. The atoms were held in that search, so it can miss a state that is lower only once they have moved. For the states that count it found none more than 0.03 eV lower.", "With r²SCAN+rVV10, VASP also relaxed the states that are stable or nearly so in a larger supercell, of 96 atoms whose images lie 15.8 Å apart, and corrected them likewise. That changed their energies by 0.00 eV at 0. DD-RSH-CAM wasn't run in that cell, and its energies at those charges are given the same changes. Any other charge takes the change of the nearest one that was repeated.", "The defect is neutral at every Fermi level, with no level found in the gap. No positive state was found to be stable in the gap (though the crossing (+2/0) lies only 0.09 eV inside the valence band). No negative state was found to be stable in the gap (though the crossing (0/−2) lies only 0.29 eV inside the conduction band).", "Counting from the valence-band top, the study from r²SCAN+rVV10's energies, in HSE06's gap of 2.8 eV, has no level in the gap.", "At a charge of 0, it has 3 Mg at 2.60 Å and 1 Cd at 2.72 Å, where Te had 3 Mg at 2.78 Å and 1 Cd at 2.84 Å.", "At a charge of +2 it can rearrange, but the best such structure that was found misses being stable by 0.18 eV where it comes nearest: it has 1 Te at 2.57 Å and 3 Mg at 2.66 to 2.74 Å, where Te had 3 Mg at 2.78 Å and 1 Cd at 2.84 Å (of which 1 Cd is now 4.55 Å away), and lies 1.1 Å off the site, and one Te atom has moved 1.0 Å towards the defect's site.", "The defect's own relaxation in DD-RSH-CAM gained 0.01 eV at +2, 0.00 eV at 0 and 0.28 eV at −2."]}, "run_times": ["HSE06 single point, with a search for lower states, in our DFT code (48 atoms): 160 s on 8 vCPUs (AMD EPYC).", "HSE06 relaxation, with a search for lower states, in our DFT code, 5 runs (48 atoms): 78 to 743 s each on 8 vCPUs (AMD EPYC, Intel Xeon).", "HSE06 band edges of the host in our DFT code (8 atoms): 6 s on 16 vCPUs (AMD EPYC).", "HSE06 relaxation of the host's own cell in our DFT code (8 atoms): 12 s on 8 vCPUs (Intel Xeon).", "HSE06 band edges of the host in our DFT code (8 atoms): 13 s on 8 vCPUs (Intel Xeon).", "DD-RSH-CAM single point, with a search for lower states, in our DFT code (48 atoms): 216 s on 8 vCPUs (AMD EPYC).", "DD-RSH-CAM relaxation, with a search for lower states, in our DFT code, 5 runs (48 atoms): 153 to 1,901 s each on 8 vCPUs (AMD EPYC, Intel Xeon).", "DD-RSH-CAM band edges of the host in our DFT code (8 atoms): 9 s on 16 vCPUs (AMD EPYC).", "DD-RSH-CAM relaxation of the host's own cell in our DFT code (8 atoms): 51 s on 8 vCPUs (Intel Xeon).", "DD-RSH-CAM band edges of the host in our DFT code (8 atoms): 52 s on 8 vCPUs (Intel Xeon).", "HSE06 single point of a reference in our DFT code, 2 runs (3 atoms): 17 to 22 s each on 8 vCPUs (AMD EPYC).", "r²SCAN+rVV10 single point, with a search for lower states, in our DFT code, 2 runs (48 atoms): 107 to 115 s each on 8 vCPUs (Intel Xeon).", "r²SCAN+rVV10 single point of a reference in our DFT code, 2 runs (3 atoms): 3 to 18 s each on 8 vCPUs (AMD EPYC, Intel Xeon)."]}